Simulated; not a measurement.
{"formula": "Rb5NbO4F2", "space_group": "Amm2", "property": "relaxed structure and formation energy", "method": {"name": "r²SCAN", "program": "dft", "known_error": "On oxides and halides in our tests, it missed measured formation enthalpies by 0.07 eV per atom and volumes by 1% on average. Its competing phases and elements may have used any of our builds. Put on one zero, their energies agreed within 0.13 meV per atom in nine of ten, but about one magnetic run in fifty ended in another state."}, "notes": ["A learned potential took the relaxation's first steps, and DFT finished it. No distortion of lower symmetry was looked for, except any that an order of spins or orbitals brings, so the crystal may be unstable against one.", "The hull is built from a list of measured and predicted phases of these elements, in the same method. Most of those were relaxed by a learned potential and then loosely by DFT, which in a few left the potential's cell as it was.", "In our tests the cohesive energies of 22 transition metals missed by 0.4 eV per atom on average, and a compound carries its elements' errors in proportion.", "A label such as Rb1 counts that element's sites, in the structure's order.", "The formation energy is relative to bcc Rb, bcc Nb, O₂ molecules and F₂ molecules.", "Our list of phases has no other structure of this formula, so none was compared.", "In a wide-gap oxide of Ti, V, Nb, Ta, Mo or W, the gap in r²SCAN is typically 0 to 15% below the measured edge of absorption, by our tests."], "structure": {"cell": {"a": 8.071, "b": 10.308, "c": 6.561}, "sites": [["Rb", "2a", 0, 0, 0], ["Rb", "8f", 0.2604, 0.1835, 0.4862], ["Nb", "2b", 0.5, 0, -0.0072], ["O", "4c", 0.3129, 0, 0.1578], ["O", "4e", 0.5, 0.1456, 0.8258], ["F", "4d", 0, 0.2148, 0.7504]], "relaxed_in": "r²SCAN", "before_relaxation": {"source": "a calculated one from the Alexandria database", "space_group": "Amm2", "cell": {"a": 8.068, "b": 10.74, "c": 6.663}, "sites": [["Rb", "2a", 0, 0, 0], ["Rb", "8f", 0.2609, 0.1838, 0.4895], ["Nb", "2b", 0.5, 0, 0.0037], ["O", "4c", 0.311, 0, 0.171], ["O", "4e", 0.5, 0.1425, 0.8378], ["F", "4d", 0, 0.2076, 0.7568]]}}, "values": {"formation_energy_eV_per_atom": -2.511, "energy_above_hull_meV_per_atom": 18, "cohesive_energy_eV_per_atom": 4.45, "band_gap_eV": 4.25, "gap_is_direct": true, "least_direct_gap_eV": 4.25, "density_g_per_cm3": 3.79, "volume_Å3_per_atom": 22.74, "magnetic_order": "none", "dimensions_of_bonding": 3, "is_polar": true, "nearest_neighbours_Å": {"Nb–O": 1.86, "Rb–O": 2.73, "Rb–F": 2.74}, "neighbours": {"Rb1": "2 O at 2.73 Å and 4 F (2 at 2.75 and 2 at 3.37 Å)", "Rb2": "2 F at 2.74 and 2.81 Å and 4 O (3 at 2.82 to 2.98 and 1 at 3.48 Å)", "Nb": "4 O at 1.86 Å [NbO₄ tetrahedron]", "O1": "1 Nb at 1.86 Å and 5 Rb (1 at 2.73, 2 at 2.90 and 2 at 3.48 Å)", "O2": "1 Nb at 1.86 Å and 4 Rb (2 at 2.82 and 2 at 2.98 Å)", "F": "6 Rb (5 at 2.74 to 2.81 and 1 at 3.37 Å)"}, "shortest_distances_of_other_pairs_Å": {"Rb–Rb": 3.56, "Rb–Nb": 3.79}, "lowest_mixture_of_other_formulas": [{"formula": "Rb3NbO4", "space_group": "Pnma", "share_of_atoms": 0.667, "formation_energy_eV_per_atom": -2.359, "structure_is_from": "Alexandria"}, {"formula": "RbF", "space_group": "Fm-3m", "share_of_atoms": 0.333, "formation_energy_eV_per_atom": -2.87, "structure_is_from": "the Materials Project"}], "energy_above_that_mixture_meV_per_atom": 18}, "notes_on_the_results": {"notes": ["No moments survive from a start with parallel spins.", "The band gap is direct, at Γ."]}, "run_times": {"relaxation_and_ground_state": ["The learned potential PET-MAD, first guess at the structure, which DFT may not use (12 atoms): 14 s on 4 vCPUs (Intel Xeon).", "r²SCAN single point, 2 runs (12 atoms): 21 s (144 k-points) and 28 s (45 k-points, spin-polarised) on 4 vCPUs (Intel Xeon).", "r²SCAN relaxation (12 atoms, 45 k-points, 6 steps): 46 s on 4 vCPUs (Intel Xeon).", "r²SCAN single point with band energies, 2 runs (12 atoms, 45 k-points): 13 s (bands at 10 k-points) and 34 s (bands at 53 k-points) on 4 vCPUs (Intel Xeon).", "Together these used 10 vCPU-minutes."]}}